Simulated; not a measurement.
{"formula": "(H3O)SO3F", "space_group": "Pnma", "property": "Bader charges", "method": {"name": "r²SCAN+rVV10, with Bader's analysis of the density", "program": "our DFT code", "known_error": "In our tests on over 100 crystals, our DFT code's and VASP's mean charges of an element differed by 0.01 e in the median, and by about 0.3 e at most, in perchlorates, where our DFT code's match a calculation with all the electrons."}, "notes": ["Sites are numbered by element in the order of the structure's list, and are given only where an element's atoms differ by 0.05 e or more.", "A Bader charge is not an oxidation state: in a salt it's usually smaller, and in an alloy it also counts how the atoms share the space.", "Our own script averages the atoms' charges, and gives any maximum of the density on a bond between two like atoms of a non-metal or metalloid to those atoms.", "The remaining notes are on the crystal's structure and ground state.", "In a crystal of molecules, the gap in r²SCAN+rVV10 was typically 35 to 45% narrower than by G₀W₀ in our tests."], "values": {"mean_charges_e": {"H": 0.69, "S": 4.08, "O": -1.36, "F": -0.73}, "charges_of_unlike_sites_e": {"O1": -1.24, "O2": -1.4, "O3": -1.39}, "mean_basin_volumes_Å3": {"H": 1.3, "S": 3.5, "O": 16.4, "F": 14.7}}, "structure": {"cell": {"a": 7.726, "b": 6.338, "c": 7.181}, "sites": [["H", "4c", 0.2322, 0.25, 0.0813], ["H", "8d", 0.0728, 0.1198, 0.1848], ["S", "4c", 0.0464, 0.25, 0.6919], ["O", "4c", 0.1489, 0.25, 0.1853], ["O", "4c", 0.4153, 0.25, 0.9498], ["O", "8d", 0.0606, 0.0594, 0.8024], ["F", "4c", 0.2214, 0.25, 0.5781]], "relaxed_in": "r²SCAN+rVV10", "starting_structure": "a calculated one from the Materials Project"}, "ground_state": {"method": "r²SCAN+rVV10", "program": "our DFT code", "energy_above_hull_meV_per_atom": 0, "magnetic_order": "none"}, "run_times": {"this_property": ["Our DFT code, r²SCAN+rVV10 single point with Bader charges (36 atoms, 120 k-points): 18 s on 16 vCPUs (AMD EPYC)."]}}